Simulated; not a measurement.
{"material": "amorphous Ga₀.₇Zr₀.₃O₁.₆₅ on SiGe", "family": "amorphous insulators on silicon, germanium and other cubic channels", "design": {"channel": "SiGe", "host": "Ga", "guest": "Zr", "share": 0.3, "nitrogen": 0}, "what": "one periodic stack of amorphous Ga₀.₇Zr₀.₃O₁.₆₅ and SiGe(001), with two interfaces", "formula": "Ga34Zr15Ge44O97Si44", "method": "A stack is periodic, with two abrupt interfaces on SiGe(001), and has no native oxide, interlayer, hydrogen or fixed charge. The insulator has just enough extra anions to take the electrons of the faces' cut bonds. The channel is an unstrained, ordered cell of eight atoms, and not a random alloy. The insulator was melted and quenched between the faces by the learned potential PET-MAD, with every mass set to 25 u, under restraints that keep the channel whole, its back bonds free of anions, the anions apart and the film unpolarised. Then r²SCAN relaxed it for up to about eight steps at one k-point, with the channel's inner planes held, and lined up the two sides by the potentials at their atoms. The insulator's edges are medians over 6 cells of the glass alone, which PET-MAD quenched and r²SCAN relaxed. They are from PBE0 with 1/ε∞ of exact exchange, in one snapshot of PET-MAD's zero-point and 300 K vibrations. The channel's edges are HSE06's at r²SCAN's lattice, with the valence edge raised as spin–orbit coupling raises r²SCAN's. The code is our DFT code, but for the channel's lattice and spin–orbit shift and the glass's ε∞, which are VASP's.", "check_against_measurements": {"summary": "This method failed its check, against internal photoemission from one group on 12 channels and photoemission from seven groups on silicon. Between channels, a change in the insulator's conduction edge over the channel's valence edge was 0.68 eV off (root mean square), where 0.5 was allowed and predicting no change gives 0.70. A change of insulator was 0.69 eV off for electrons, against 0.64, and 0.87 for holes, against 0.92. Without silica, both were about twice as far off as predicting no change. Against internal photoemission, the conduction edges of insulators other than silica lay 0.5 eV too low on silicon, on average, and 0.5 eV too high on germanium. Barriers for holes were 0.7 eV too high on average, and Al₂O₃'s and HfO₂'s on silicon 0.9 to 2.3 eV too high. Nine of the alloy channels weren't compared, SiGe among them. The channel's gap, which the barrier for electrons subtracts, is unchecked, as are the density, the permittivity and the bonds.", "properties": {}}, "caveats": ["The potential feels no long-range field, and it sets where the ions near the interface end up, and so the interface's dipole. Melting eight pairs again in r²SCAN moved their mean barriers by up to 0.7 eV, and the standard errors leave that out.", "A stack has a gap if r²SCAN gives it over 0.3 eV at its one k-point. The others are averaged in, and the mean is unsound if they are the majority.", "By our own rule, a cell is partly crystallised if its cations' strongest Bragg peak is over half a perfect crystal's. Glassy ones have 0.15 to 0.4 of it, and some lie between.", "The hybrid's gaps of these glasses can miss those of real films by about 2 eV either way. Silica's is 9.9 eV against a measured 8.9 (Afanas'ev and Stesmans, 2000)."], "this_stack": {"electron_barrier_ev": 0.279, "hole_barrier_ev": 4.14, "r2scan_gap_at_one_k_point_ev": 0.832}, "mean_of_all_stacks": {"electron_barrier_ev": 0.588, "hole_barrier_ev": 3.833, "percent_with_a_gap": 100.0}, "partly_crystallised": false, "strongest_bragg_peak_of_the_cations": 0.278, "mean_atom_of_the_channel_faces": {"bonds_to_insulator_anions": 2.125, "bonds_to_insulator_cations": 0.062, "bonds_along_the_face": 0.0, "share_with_under_four_bonds": 0.0}, "largest_force_left_ev_angstrom": 0.076, "quench_ps": 14.7, "structure_from_learned_potential": {"lattice_angstrom": [[11.106, 0.0, 0.0], [0.0, 11.106, 0.0], [0.0, 0.0, 31.39]], "sites_fractional": [["Si", 0.9907, 0.9744, 0.4496], ["Ge", 0.2698, 0.2695, 0.4446], ["Si", 0.9773, 0.4695, 0.4649], ["Ge", 0.2824, 0.7718, 0.4442], ["Si", 0.5125, 0.9795, 0.4407], ["Ge", 0.7715, 0.2854, 0.4466], ["Si", 0.4823, 0.4733, 0.4439], ["Ge", 0.7847, 0.7702, 0.4251], ["Si", 0.1121, 0.3908, 0.4052], ["Ge", 0.3882, 0.1225, 0.4019], ["Si", 0.1302, 0.8818, 0.4015], ["Ge", 0.3861, 0.6219, 0.3998], ["Si", 0.6201, 0.373, 0.3988], ["Ge", 0.891, 0.1297, 0.4054], ["Si", 0.628, 0.8788, 0.3905], ["Ge", 0.9042, 0.6092, 0.3945], ["Si", 0.0077, 0.2546, 0.3573], ["Ge", 0.2516, 0.0061, 0.3559], ["Si", 0.0125, 0.755, 0.3537], ["Ge", 0.2443, 0.5027, 0.3566], ["Si", 0.5039, 0.2475, 0.3546], ["Ge", 0.7572, 0.0148, 0.3543], ["Si", 0.5033, 0.7473, 0.3526], ["Ge", 0.7477, 0.5026, 0.3545], ["Si", 0.1223, 0.125, 0.3096], ["Ge", 0.3778, 0.375, 0.3096], ["Si", 0.1223, 0.625, 0.3096], ["Ge", 0.3778, 0.875, 0.3096], ["Si", 0.6223, 0.125, 0.3096], ["Ge", 0.8778, 0.375, 0.3096], ["Si", 0.6223, 0.625, 0.3096], ["Ge", 0.8778, 0.875, 0.3096], ["Si", 0.0027, 0.0, 0.2654], ["Ge", 0.2472, 0.25, 0.2654], ["Si", 0.0027, 0.5, 0.2654], ["Ge", 0.2472, 0.75, 0.2654], ["Si", 0.5027, 0.0, 0.2654], ["Ge", 0.7472, 0.25, 0.2654], ["Si", 0.5027, 0.5, 0.2654], ["Ge", 0.7472, 0.75, 0.2654], ["Si", 0.1223, 0.375, 0.2211], ["Ge", 0.3778, 0.125, 0.2211], ["Si", 0.1223, 0.875, 0.2211], ["Ge", 0.3778, 0.625, 0.2211], ["Si", 0.6223, 0.375, 0.2211], ["Ge", 0.8778, 0.125, 0.2211], ["Si", 0.6223, 0.875, 0.2211], ["Ge", 0.8778, 0.625, 0.2211], ["Si", 0.0027, 0.25, 0.1769], ["Ge", 0.2472, 0.0, 0.1769], ["Si", 0.0027, 0.75, 0.1769], ["Ge", 0.2472, 0.5, 0.1769], ["Si", 0.5027, 0.25, 0.1769], ["Ge", 0.7472, 0.0, 0.1769], ["Si", 0.5027, 0.75, 0.1769], ["Ge", 0.7472, 0.5, 0.1769], ["Si", 0.1223, 0.125, 0.1327], ["Ge", 0.3778, 0.375, 0.1327], ["Si", 0.1223, 0.625, 0.1327], ["Ge", 0.3778, 0.875, 0.1327], ["Si", 0.6223, 0.125, 0.1327], ["Ge", 0.8778, 0.375, 0.1327], ["Si", 0.6223, 0.625, 0.1327], ["Ge", 0.8778, 0.875, 0.1327], ["Si", 0.0042, 0.9995, 0.0868], ["Ge", 0.2472, 0.246, 0.0876], ["Si", 0.9984, 0.5062, 0.0888], ["Ge", 0.2469, 0.7478, 0.0861], ["Si", 0.5052, 0.9982, 0.0862], ["Ge", 0.7427, 0.251, 0.0881], ["Si", 0.4988, 0.5064, 0.0898], ["Ge", 0.7418, 0.7528, 0.0869], ["Si", 0.1179, 0.3791, 0.0478], ["Ge", 0.3797, 0.1212, 0.0416], ["Si", 0.118, 0.8679, 0.0402], ["Ge", 0.3893, 0.6326, 0.042], ["Si", 0.6091, 0.3773, 0.0467], ["Ge", 0.871, 0.1236, 0.0452], ["Si", 0.6085, 0.8626, 0.0389], ["Ge", 0.8783, 0.633, 0.043], ["Si", 0.9946, 0.256, 0.0062], ["Ge", 0.2808, 0.9595, 0.9985], ["Si", 0.9708, 0.772, 0.9933], ["Ge", 0.2626, 0.4904, 0.0052], ["Si", 0.4698, 0.2803, 0.0007], ["Ge", 0.7571, 0.9798, 0.0001], ["Si", 0.4896, 0.7401, 0.9829], ["Ge", 0.7196, 0.5225, 0.0048], ["O", 0.7566, 0.2467, 0.8948], ["O", 0.1286, 0.6197, 0.5826], ["O", 0.9519, 0.8171, 0.5484], ["O", 0.4821, 0.7098, 0.9277], ["O", 0.2426, 0.2056, 0.5004], ["O", 0.5449, 0.1533, 0.8754], ["O", 0.2483, 0.2276, 0.9088], ["O", 0.9164, 0.3359, 0.9733], ["O", 0.9991, 0.1001, 0.8132], ["O", 0.2073, 0.4106, 0.7347], ["O", 0.1959, 0.6983, 0.7569], ["Ga", 0.8362, 0.2415, 0.5564], ["Zr", 0.5383, 0.2504, 0.7253], ["O", 0.3698, 0.5865, 0.6031], ["O", 0.0261, 0.361, 0.4939], ["Zr", 0.2883, 0.0642, 0.7048], ["O", 0.0369, 0.589, 0.6999], ["Ga", 0.3587, 0.1466, 0.5407], ["O", 0.6375, 0.5599, 0.6196], ["Zr", 0.9925, 0.9979, 0.6759], ["O", 0.0353, 0.4749, 0.902], ["O", 0.3497, 0.3025, 0.8407], ["O", 0.8392, 0.4308, 0.4533], ["Zr", 0.2697, 0.2721, 0.7744], ["O", 0.1986, 0.7514, 0.6536], ["Ga", 0.7989, 0.3979, 0.7716], ["O", 0.006, 0.2343, 0.894], ["Ga", 0.1228, 0.7518, 0.7067], ["Zr", 0.0476, 0.7587, 0.6031], ["O", 0.0574, 0.0011, 0.8976], ["O", 0.7188, 0.7475, 0.8766], ["O", 0.5446, 0.5317, 0.4852], ["Ga", 0.3796, 0.1658, 0.8777], ["Ga", 0.106, 0.266, 0.5297], ["O", 0.3862, 0.849, 0.9811], ["O", 0.4176, 0.8804, 0.4633], ["O", 0.3783, 0.3819, 0.4604], ["O", 0.2388, 0.0014, 0.9451], ["O", 0.3646, 0.3736, 0.9877], ["O", 0.34, 0.7619, 0.8227], ["Zr", 0.8503, 0.65, 0.8335], ["Ga", 0.1568, 0.752, 0.8115], ["O", 0.4115, 0.5592, 0.8103], ["O", 0.8937, 0.6574, 0.6162], ["O", 0.5196, 0.7372, 0.5447], ["O", 0.3356, 0.2411, 0.7064], ["O", 0.6848, 0.377, 0.7294], ["Zr", 0.389, 0.9401, 0.8036], ["O", 0.8483, 0.2865, 0.8132], ["Zr", 0.6443, 0.5184, 0.6894], ["O", 0.8146, 0.4739, 0.6646], ["Ga", 0.3403, 0.6772, 0.6525], ["O", 0.9244, 0.985, 0.6134], ["Ga", 0.5219, 0.6588, 0.5972], ["Ga", 0.1248, 0.1286, 0.9311], ["O", 0.3508, 0.9629, 0.6539], ["O", 0.814, 0.5552, 0.7838], ["O", 0.3463, 0.0946, 0.7724], ["Ga", 0.6419, 0.1595, 0.9258], ["O", 0.3562, 0.5858, 0.7011], ["O", 0.1243, 0.3292, 0.8143], ["Ga", 0.7677, 0.0317, 0.7332], ["O", 0.0082, 0.7068, 0.9497], ["Zr", 0.3903, 0.6705, 0.7588], ["Ga", 0.2708, 0.9922, 0.6036], ["Ga", 0.6366, 0.1263, 0.5212], ["O", 0.5558, 0.9327, 0.8234], ["O", 0.0308, 0.3292, 0.6584], ["Zr", 0.1645, 0.3636, 0.8746], ["Ga", 0.8986, 0.6399, 0.6742], ["Ga", 0.6959, 0.751, 0.747], ["O", 0.895, 0.8636, 0.4535], ["O", 0.6278, 0.3534, 0.8194], ["O", 0.2674, 0.7448, 0.4997], ["O", 0.5695, 0.6387, 0.74], ["O", 0.489, 0.7526, 0.646], ["Ga", 0.8801, 0.7104, 0.512], ["Ga", 0.9438, 0.0863, 0.867], ["Zr", 0.6916, 0.1938, 0.8308], ["Ga", 0.7019, 0.8855, 0.8426], ["O", 0.1609, 0.3552, 0.5744], ["O", 0.5047, 0.3939, 0.6826], ["Ga", 0.1204, 0.6214, 0.9194], ["Zr", 0.3754, 0.644, 0.8734], ["O", 0.0887, 0.1631, 0.9849], ["Ga", 0.0738, 0.003, 0.7718], ["Ga", 0.3358, 0.4153, 0.6928], ["O", 0.8708, 0.4031, 0.5795], ["Ga", 0.6263, 0.6496, 0.5092], ["O", 0.1324, 0.9216, 0.5859], ["O", 0.1307, 0.1591, 0.7506], ["O", 0.024, 0.6857, 0.835], ["O", 0.246, 0.5261, 0.8738], ["Ga", 0.7708, 0.0583, 0.618], ["O", 0.7592, 0.672, 0.7008], ["Ga", 0.8794, 0.3419, 0.6367], ["Zr", 0.6491, 0.6035, 0.9119], ["O", 0.6218, 0.6419, 0.9793], ["Ga", 0.1681, 0.2588, 0.6268], ["O", 0.0327, 0.0143, 0.4963], ["O", 0.326, 0.0113, 0.8636], ["O", 0.6016, 0.0307, 0.4761], ["O", 0.9461, 0.3523, 0.7436], ["Ga", 0.0585, 0.4246, 0.7082], ["O", 0.6768, 0.1433, 0.7648], ["O", 0.7792, 0.2263, 0.6159], ["O", 0.2518, 0.4025, 0.6435], ["O", 0.9814, 0.6005, 0.4872], ["O", 0.3686, 0.9717, 0.5532], ["O", 0.534, 0.2369, 0.9579], ["O", 0.1449, 0.1092, 0.6602], ["O", 0.1469, 0.9328, 0.7185], ["O", 0.9859, 0.8077, 0.6731], ["Zr", 0.8734, 0.3803, 0.9134], ["Ga", 0.7904, 0.5439, 0.5927], ["Zr", 0.5345, 0.9222, 0.6742], ["O", 0.745, 0.2529, 0.5032], ["O", 0.7697, 0.7933, 0.7974], ["O", 0.7587, 0.6202, 0.5428], ["O", 0.4094, 0.8496, 0.7449], ["O", 0.52, 0.5192, 0.8796], ["O", 0.6658, 0.9006, 0.7225], ["O", 0.8255, 0.0796, 0.6802], ["O", 0.709, 0.0299, 0.9495], ["O", 0.1684, 0.9154, 0.8092], ["Ga", 0.9989, 0.2472, 0.7859], ["O", 0.4428, 0.3416, 0.7677], ["Ga", 0.9918, 0.9921, 0.5546], ["O", 0.7332, 0.739, 0.4787], ["O", 0.8708, 0.8738, 0.9828], ["Ga", 0.2074, 0.9199, 0.8929], ["O", 0.9274, 0.9812, 0.7416], ["O", 0.7621, 0.0762, 0.5556], ["Ga", 0.3895, 0.8335, 0.5226], ["O", 0.7973, 0.5244, 0.8766], ["O", 0.7875, 0.0279, 0.8541], ["O", 0.2291, 0.56, 0.9569], ["O", 0.5052, 0.205, 0.5387], ["Ga", 0.2269, 0.4961, 0.5938], ["O", 0.6358, 0.9722, 0.6297], ["O", 0.2705, 0.1555, 0.5915], ["O", 0.7396, 0.4742, 0.9499], ["O", 0.4967, 0.0826, 0.7026], ["O", 0.9942, 0.1715, 0.5584], ["Ga", 0.4788, 0.4145, 0.8255], ["O", 0.2134, 0.7538, 0.8926]]}, "structure_after_r2scan": {"lattice_angstrom": [[11.106, 0.0, 0.0], [0.0, 11.106, 0.0], [0.0, 0.0, 31.39]], "sites_fractional": [["Si", 0.9892, 0.9718, 0.4483], ["Ge", 0.2733, 0.2623, 0.4435], ["Si", 0.9799, 0.4525, 0.4641], ["Ge", 0.2785, 0.7674, 0.4427], ["Si", 0.5113, 0.9741, 0.4392], ["Ge", 0.7693, 0.28, 0.4452], ["Si", 0.4807, 0.4699, 0.4426], ["Ge", 0.7868, 0.7653, 0.4242], ["Si", 0.1135, 0.3822, 0.4069], ["Ge", 0.3898, 0.1191, 0.4006], ["Si", 0.1285, 0.8786, 0.4009], ["Ge", 0.3845, 0.6199, 0.3992], ["Si", 0.6204, 0.3715, 0.3983], ["Ge", 0.889, 0.1271, 0.4053], ["Si", 0.6285, 0.8722, 0.3906], ["Ge", 0.9083, 0.6069, 0.3946], ["Si", 0.0059, 0.2527, 0.3571], ["Ge", 0.2506, 0.0029, 0.3552], ["Si", 0.0084, 0.754, 0.3527], ["Ge", 0.2415, 0.4991, 0.3569], ["Si", 0.504, 0.2476, 0.3538], ["Ge", 0.7556, 0.0115, 0.3542], ["Si", 0.5014, 0.7456, 0.352], ["Ge", 0.7487, 0.5033, 0.3542], ["Si", 0.1223, 0.125, 0.3096], ["Ge", 0.3778, 0.375, 0.3096], ["Si", 0.1223, 0.625, 0.3096], ["Ge", 0.3778, 0.875, 0.3096], ["Si", 0.6223, 0.125, 0.3096], ["Ge", 0.8778, 0.375, 0.3096], ["Si", 0.6223, 0.625, 0.3096], ["Ge", 0.8778, 0.875, 0.3096], ["Si", 0.0027, 0.0, 0.2654], ["Ge", 0.2472, 0.25, 0.2654], ["Si", 0.0027, 0.5, 0.2654], ["Ge", 0.2472, 0.75, 0.2654], ["Si", 0.5027, 0.0, 0.2654], ["Ge", 0.7472, 0.25, 0.2654], ["Si", 0.5027, 0.5, 0.2654], ["Ge", 0.7472, 0.75, 0.2654], ["Si", 0.1223, 0.375, 0.2211], ["Ge", 0.3778, 0.125, 0.2211], ["Si", 0.1223, 0.875, 0.2211], ["Ge", 0.3778, 0.625, 0.2211], ["Si", 0.6223, 0.375, 0.2211], ["Ge", 0.8778, 0.125, 0.2211], ["Si", 0.6223, 0.875, 0.2211], ["Ge", 0.8778, 0.625, 0.2211], ["Si", 0.0027, 0.25, 0.1769], ["Ge", 0.2472, 0.0, 0.1769], ["Si", 0.0027, 0.75, 0.1769], ["Ge", 0.2472, 0.5, 0.1769], ["Si", 0.5027, 0.25, 0.1769], ["Ge", 0.7472, 0.0, 0.1769], ["Si", 0.5027, 0.75, 0.1769], ["Ge", 0.7472, 0.5, 0.1769], ["Si", 0.1223, 0.125, 0.1327], ["Ge", 0.3778, 0.375, 0.1327], ["Si", 0.1223, 0.625, 0.1327], ["Ge", 0.3778, 0.875, 0.1327], ["Si", 0.6223, 0.125, 0.1327], ["Ge", 0.8778, 0.375, 0.1327], ["Si", 0.6223, 0.625, 0.1327], ["Ge", 0.8778, 0.875, 0.1327], ["Si", 0.0043, 0.9991, 0.0873], ["Ge", 0.2479, 0.2451, 0.0878], ["Si", 0.0003, 0.5038, 0.0889], ["Ge", 0.2485, 0.7457, 0.0865], ["Si", 0.5065, 0.996, 0.0864], ["Ge", 0.7443, 0.2495, 0.0887], ["Si", 0.4996, 0.5039, 0.0891], ["Ge", 0.7427, 0.7506, 0.0871], ["Si", 0.1179, 0.3759, 0.0469], ["Ge", 0.3801, 0.1185, 0.0421], ["Si", 0.1191, 0.8663, 0.0412], ["Ge", 0.3853, 0.6265, 0.0406], ["Si", 0.6109, 0.3722, 0.0462], ["Ge", 0.8708, 0.1217, 0.0452], ["Si", 0.6106, 0.8603, 0.0384], ["Ge", 0.8784, 0.628, 0.0432], ["Si", 0.9948, 0.2524, 0.0063], ["Ge", 0.2824, 0.9554, 0.0004], ["Si", 0.9725, 0.7691, 0.9962], ["Ge", 0.2638, 0.4803, 0.0036], ["Si", 0.4724, 0.273, 0.0008], ["Ge", 0.7603, 0.9755, 0.0007], ["Si", 0.4904, 0.7377, 0.9847], ["Ge", 0.7205, 0.5181, 0.0056], ["O", 0.7542, 0.241, 0.8947], ["O", 0.1315, 0.6071, 0.5813], ["O", 0.9535, 0.8026, 0.5469], ["O", 0.4815, 0.701, 0.9289], ["O", 0.2461, 0.1966, 0.4997], ["O", 0.5456, 0.1416, 0.8747], ["O", 0.2478, 0.2184, 0.9082], ["O", 0.9165, 0.3313, 0.9726], ["O", 0.9907, 0.0895, 0.8118], ["O", 0.2063, 0.3996, 0.7342], ["O", 0.1938, 0.6884, 0.7548], ["Ga", 0.8397, 0.2323, 0.5545], ["Zr", 0.5379, 0.2407, 0.726], ["O", 0.3707, 0.5741, 0.6019], ["O", 0.0104, 0.3364, 0.4942], ["Zr", 0.2848, 0.0548, 0.7039], ["O", 0.0368, 0.5772, 0.6981], ["Ga", 0.3597, 0.1364, 0.5403], ["O", 0.6346, 0.5527, 0.6193], ["Zr", 0.9898, 0.9865, 0.674], ["O", 0.0355, 0.4695, 0.901], ["O", 0.3521, 0.293, 0.8408], ["O", 0.8396, 0.4235, 0.4513], ["Zr", 0.2688, 0.2613, 0.7747], ["O", 0.1992, 0.7398, 0.6522], ["Ga", 0.7965, 0.3908, 0.7719], ["O", 0.0039, 0.2242, 0.8934], ["Ga", 0.1224, 0.7422, 0.7048], ["Zr", 0.0482, 0.7447, 0.6012], ["O", 0.0607, 0.9918, 0.8966], ["O", 0.7169, 0.739, 0.8764], ["O", 0.5408, 0.5263, 0.4849], ["Ga", 0.38, 0.156, 0.8783], ["Ga", 0.1061, 0.2515, 0.5281], ["O", 0.3868, 0.847, 0.9799], ["O", 0.4137, 0.8771, 0.462], ["O", 0.377, 0.3779, 0.4595], ["O", 0.2376, 0.997, 0.9468], ["O", 0.3678, 0.3658, 0.987], ["O", 0.329, 0.7503, 0.8225], ["Zr", 0.8472, 0.6436, 0.8338], ["Ga", 0.1543, 0.7447, 0.8093], ["O", 0.4231, 0.5568, 0.8097], ["O", 0.8941, 0.645, 0.615], ["O", 0.5193, 0.7291, 0.5434], ["O", 0.3348, 0.2305, 0.7065], ["O", 0.6847, 0.3676, 0.7291], ["Zr", 0.3808, 0.9292, 0.8041], ["O", 0.848, 0.2822, 0.814], ["Zr", 0.642, 0.5082, 0.6886], ["O", 0.8106, 0.463, 0.6625], ["Ga", 0.34, 0.6638, 0.6514], ["O", 0.9208, 0.9725, 0.6122], ["Ga", 0.5207, 0.6509, 0.5957], ["Ga", 0.1229, 0.1213, 0.9309], ["O", 0.3495, 0.957, 0.6532], ["O", 0.8076, 0.5485, 0.7841], ["O", 0.3444, 0.0843, 0.772], ["Ga", 0.6417, 0.1506, 0.926], ["O", 0.3551, 0.573, 0.7001], ["O", 0.1257, 0.315, 0.8153], ["Ga", 0.7661, 0.0209, 0.7326], ["O", 0.0124, 0.7011, 0.9529], ["Zr", 0.3882, 0.6606, 0.7578], ["Ga", 0.2692, 0.9812, 0.6025], ["Ga", 0.638, 0.1188, 0.52], ["O", 0.5475, 0.9158, 0.8241], ["O", 0.0292, 0.3194, 0.6578], ["Zr", 0.1665, 0.3571, 0.8754], ["Ga", 0.8986, 0.6308, 0.6732], ["Ga", 0.695, 0.7394, 0.7465], ["O", 0.8892, 0.8661, 0.4517], ["O", 0.6256, 0.343, 0.8181], ["O", 0.2665, 0.7377, 0.4984], ["O", 0.5666, 0.6308, 0.737], ["O", 0.4848, 0.7455, 0.6443], ["Ga", 0.8821, 0.6911, 0.5116], ["Ga", 0.9441, 0.0752, 0.867], ["Zr", 0.6926, 0.1861, 0.8316], ["Ga", 0.6963, 0.8772, 0.8429], ["O", 0.1596, 0.3442, 0.5727], ["O", 0.5039, 0.3819, 0.6825], ["Ga", 0.118, 0.6139, 0.9222], ["Zr", 0.3729, 0.6341, 0.8743], ["O", 0.0873, 0.1594, 0.9841], ["Ga", 0.0696, 0.9959, 0.7702], ["Ga", 0.3346, 0.402, 0.6919], ["O", 0.8702, 0.3922, 0.5791], ["Ga", 0.6283, 0.6411, 0.5079], ["O", 0.1297, 0.9108, 0.586], ["O", 0.1278, 0.1506, 0.7504], ["O", 0.0203, 0.6851, 0.8333], ["O", 0.2477, 0.5154, 0.8677], ["Ga", 0.7682, 0.0474, 0.616], ["O", 0.7611, 0.6581, 0.7013], ["Ga", 0.8776, 0.3299, 0.6359], ["Zr", 0.6466, 0.597, 0.9132], ["O", 0.6249, 0.6386, 0.9796], ["Ga", 0.1647, 0.2477, 0.625], ["O", 0.0309, 0.0075, 0.496], ["O", 0.3235, 0.0004, 0.8645], ["O", 0.598, 0.022, 0.4761], ["O", 0.9461, 0.346, 0.7443], ["Ga", 0.0577, 0.414, 0.7077], ["O", 0.6777, 0.1326, 0.765], ["O", 0.7797, 0.2144, 0.6145], ["O", 0.2514, 0.3893, 0.6423], ["O", 0.986, 0.5804, 0.4895], ["O", 0.3666, 0.9614, 0.5523], ["O", 0.5296, 0.2257, 0.9568], ["O", 0.1423, 0.1005, 0.6593], ["O", 0.1449, 0.9241, 0.7162], ["O", 0.985, 0.7957, 0.6715], ["Zr", 0.8719, 0.3745, 0.9133], ["Ga", 0.7878, 0.5317, 0.5929], ["Zr", 0.533, 0.9131, 0.6736], ["O", 0.745, 0.245, 0.5025], ["O", 0.7644, 0.785, 0.7972], ["O", 0.7571, 0.6067, 0.5427], ["O", 0.4068, 0.8387, 0.745], ["O", 0.5171, 0.5094, 0.8804], ["O", 0.6656, 0.8886, 0.7212], ["O", 0.8229, 0.0663, 0.679], ["O", 0.7146, 0.0238, 0.9491], ["O", 0.1687, 0.9081, 0.8051], ["Ga", 0.9972, 0.2399, 0.7868], ["O", 0.4396, 0.3337, 0.7675], ["Ga", 0.9895, 0.9797, 0.5535], ["O", 0.7395, 0.7275, 0.4785], ["O", 0.8749, 0.8709, 0.9832], ["Ga", 0.2107, 0.9084, 0.8973], ["O", 0.9262, 0.9689, 0.7396], ["O", 0.7637, 0.0657, 0.554], ["Ga", 0.3899, 0.8256, 0.5204], ["O", 0.796, 0.518, 0.8766], ["O", 0.7852, 0.0188, 0.8537], ["O", 0.2346, 0.5336, 0.9511], ["O", 0.5069, 0.193, 0.5403], ["Ga", 0.229, 0.4827, 0.5923], ["O", 0.6333, 0.9621, 0.6288], ["O", 0.269, 0.1446, 0.5907], ["O", 0.7405, 0.4701, 0.9502], ["O", 0.4978, 0.0736, 0.702], ["O", 0.9966, 0.1597, 0.5596], ["Ga", 0.4789, 0.4081, 0.8264], ["O", 0.2152, 0.7428, 0.896]]}, "definitions": "The barrier for holes is the channel's valence edge less the insulator's, and that for electrons is the insulator's conduction edge less the channel's. By our own rule, the glass's valence edge passes over one filled level for every 20 anions, which in oxides usually puts it 0.2 to 0.7 eV under the highest, and with nitrogen can put it further. Its conduction edge passes over up to as many empty levels that are spread over fewer than ten atoms.", "run_times": ["r²SCAN and HSE06 on the channel's crystal in our DFT code (8 atoms): 40 s on 16 vCPUs (AMD EPYC).", "melt, quench and vibrations of the glass with PET-MAD, 6 runs (114 atoms): 2,698 to 2,878 s each on 4 vCPUs (AMD EPYC).", "r²SCAN relaxation of the glass in our DFT code, 6 runs (114 atoms): 90 to 799 s each on 16 vCPUs (AMD EPYC, Intel Xeon).", "levels of the glass in our DFT code, once with HSE06 and twice with dielectric-dependent PBE0, 6 runs (114 atoms): 331 to 737 s each on 16 vCPUs (AMD EPYC, Intel Xeon).", "melt and quench of the insulator on the channel with PET-MAD, 10 runs (234 atoms): 567 to 1,895 s each on 16 vCPUs (AMD EPYC, Intel Xeon).", "r²SCAN relaxation of the stack in our DFT code, 10 runs (234 atoms): 192 to 369 s each on 16 vCPUs (AMD EPYC, Intel Xeon)."]}